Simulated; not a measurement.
{"formula": "CsReOF6", "space_group": "P2_1/c", "property": "infrared spectrum", "method": {"name": "r²SCAN, from the harmonic vibrations at Γ and the Born charges", "program": "dft", "known_error": "In our tests of r²SCAN on 200 measured infrared and Raman lines of 41 crystals, half of the frequencies were within 1.6% and nine in ten within 7%, soft ones worst, but no intensity was compared with a measurement."}, "notes": ["By symmetry, the optical modes are 27Ag + 27Bg, seen in Raman spectra alone; and 26Au + 25Bu, seen in infrared spectra alone.", "Only a few kinds of bond are examined in naming a mode's motion, so it may also stretch others.", "The lines are at their harmonic, transverse frequencies. Stability away from Γ wasn't calculated. Intensities are areas, averaged over directions and for a mole of the formula as it's written. A relative one has the largest as 100, and is null where symmetry forbids the line. Brackets give the direction of the field that is absorbed. Only the main shares of the kinetic energy are given.", "The values leave out spin–orbit coupling.", "The remaining notes are on the crystal's structure and ground state.", "The gap of a halide in r²SCAN is typically 25 to 35% too narrow, by our tests.", "With spin–orbit coupling a gap in r²SCAN is usually too narrow, so it needn't be nearer the real one than the gap without."], "caution": "Some of these results are doubtful; see the notes after them.", "structure": {"cell": {"a": 8, "b": 7.17, "c": 10.706, "beta": 92.62}, "sites": [["Cs", "4e", 0.2134, 0.2325, 0.496], ["Re", "4e", 0.2809, 0.7069, 0.7464], ["O", "4e", 0.4195, 0.7335, 0.6349], ["F", "4e", 0.1095, 0.6123, 0.6328], ["F", "4e", 0.1239, 0.6673, 0.8754], ["F", "4e", 0.1435, 0.5901, 0.1915], ["F", "4e", 0.2949, 0.0606, 0.2437], ["F", "4e", 0.3502, 0.579, 0.3393], ["F", "4e", 0.4456, 0.6299, 0.87]], "relaxed_in": "r²SCAN", "starting_structure": "a calculated one from the Materials Project"}, "values": {"infrared_active_lines": 51, "strongest_line_cm-1": 591, "its_intensity_km_per_mol": 400, "total_intensity_km_per_mol": 1741, "highest_polar_longitudinal_frequency_cm-1": 1052, "lines": [{"frequency_cm-1": 21, "symmetry": "Ag", "relative_intensity": null, "raman_active": true, "kinetic_energy": "F 54%, Re 35%"}, {"frequency_cm-1": 24, "symmetry": "Bg", "relative_intensity": null, "raman_active": true, "kinetic_energy": "F 49%, Re 45%"}, {"frequency_cm-1": 25, "symmetry": "Au (∥ b)", "relative_intensity": 0, "raman_active": false, "kinetic_energy": "F 68%, Re 28%"}, {"frequency_cm-1": 26, "symmetry": "Bu (⊥ b)", "relative_intensity": 2, "raman_active": false, "kinetic_energy": "F 53%, Cs 39%"}, {"frequency_cm-1": 33, "symmetry": "Ag", "relative_intensity": null, "raman_active": true, "kinetic_energy": "Re 51%, F 38%", "motion": "shifts ReO groups"}, {"frequency_cm-1": 33, "symmetry": "Bg", "relative_intensity": null, "raman_active": true, "kinetic_energy": "Cs 38%, Re 34%, F 27%"}, {"frequency_cm-1": 35, "symmetry": "Ag", "relative_intensity": null, "raman_active": true, "kinetic_energy": "Re 38%, Cs 36%, F 22%"}, {"frequency_cm-1": 41, "symmetry": "Ag", "relative_intensity": null, "raman_active": true, "kinetic_energy": "F 44%, Cs 44%"}, {"frequency_cm-1": 42, "symmetry": "Bg", "relative_intensity": null, "raman_active": true, "kinetic_energy": "Re 52%, F 40%", "motion": "shifts ReO groups"}, {"frequency_cm-1": 42, "symmetry": "Au (∥ b)", "relative_intensity": 0, "raman_active": false, "kinetic_energy": "Cs 66%, F 24%"}, {"frequency_cm-1": 44, "symmetry": "Bu (⊥ b)", "relative_intensity": 0, "raman_active": false, "kinetic_energy": "F 53%, Cs 32%"}, {"frequency_cm-1": 49, "symmetry": "Ag", "relative_intensity": null, "raman_active": true, "kinetic_energy": "Cs 84%"}, {"frequency_cm-1": 50, "symmetry": "Bu (⊥ b)", "relative_intensity": 0, "raman_active": false, "kinetic_energy": "Cs 46%, F 38%"}, {"frequency_cm-1": 51, "symmetry": "Bg", "relative_intensity": null, "raman_active": true, "kinetic_energy": "Cs 75%, F 19%"}, {"frequency_cm-1": 52, "symmetry": "Au (∥ b)", "relative_intensity": 0, "raman_active": false, "kinetic_energy": "Cs 45%, Re 27%, F 22%"}, {"frequency_cm-1": 53, "symmetry": "Au (∥ b)", "relative_intensity": 0, "raman_active": false, "kinetic_energy": "Re 47%, F 27%, Cs 22%"}, {"frequency_cm-1": 54, "symmetry": "Bu (⊥ b)", "relative_intensity": 0, "raman_active": false, "kinetic_energy": "F 42%, Re 42%"}, {"frequency_cm-1": 57, "symmetry": "Ag", "relative_intensity": null, "raman_active": true, "kinetic_energy": "F 61%, Cs 15%"}, {"frequency_cm-1": 57, "symmetry": "Bg", "relative_intensity": null, "raman_active": true, "kinetic_energy": "Cs 77%, F 15%"}, {"frequency_cm-1": 58, "symmetry": "Ag", "relative_intensity": null, "raman_active": true, "kinetic_energy": "F 49%, Cs 38%"}, {"frequency_cm-1": 62, "symmetry": "Bu (⊥ b)", "relative_intensity": 4, "raman_active": false, "kinetic_energy": "Cs 51%, F 28%"}, {"frequency_cm-1": 65, "symmetry": "Au (∥ b)", "relative_intensity": 3, "raman_active": false, "kinetic_energy": "F 55%, Cs 27%, Re 17%"}, {"frequency_cm-1": 67, "symmetry": "Bg", "relative_intensity": null, "raman_active": true, "kinetic_energy": "F 67%, Cs 17%"}, {"frequency_cm-1": 73, "symmetry": "Bg", "relative_intensity": null, "raman_active": true, "kinetic_energy": "Cs 57%, F 27%"}, {"frequency_cm-1": 74, "symmetry": "Ag", "relative_intensity": null, "raman_active": true, "kinetic_energy": "Cs 43%, F 42%"}, {"frequency_cm-1": 74, "symmetry": "Au (∥ b)", "relative_intensity": 0, "raman_active": false, "kinetic_energy": "F 60%, Cs 26%"}, {"frequency_cm-1": 75, "symmetry": "Bg", "relative_intensity": null, "raman_active": true, "kinetic_energy": "F 52%, Cs 30%"}, {"frequency_cm-1": 78, "symmetry": "Bu (⊥ b)", "relative_intensity": 3, "raman_active": false, "kinetic_energy": "F 54%, Cs 33%"}, {"frequency_cm-1": 79, "symmetry": "Au (∥ b)", "relative_intensity": 1, "raman_active": false, "kinetic_energy": "Cs 58%, F 36%"}, {"frequency_cm-1": 82, "symmetry": "Ag", "relative_intensity": null, "raman_active": true, "kinetic_energy": "F 55%, Cs 28%"}, {"frequency_cm-1": 84, "symmetry": "Bu (⊥ b)", "relative_intensity": 3, "raman_active": false, "kinetic_energy": "F 57%, Cs 29%"}, {"frequency_cm-1": 85, "symmetry": "Bg", "relative_intensity": null, "raman_active": true, "kinetic_energy": "F 77%"}, {"frequency_cm-1": 88, "symmetry": "Au (∥ b)", "relative_intensity": 0, "raman_active": false, "kinetic_energy": "F 59%, Cs 22%"}, {"frequency_cm-1": 135, "symmetry": "Au (∥ b)", "relative_intensity": 0, "raman_active": false, "kinetic_energy": "F 98%"}, {"frequency_cm-1": 135, "symmetry": "Ag", "relative_intensity": null, "raman_active": true, "kinetic_energy": "F 99%"}, {"frequency_cm-1": 143, "symmetry": "Bu (⊥ b)", "relative_intensity": 0, "raman_active": false, "kinetic_energy": "F 100%"}, {"frequency_cm-1": 144, "symmetry": "Bg", "relative_intensity": null, "raman_active": true, "kinetic_energy": "F 100%"}, {"frequency_cm-1": 155, "symmetry": "Bg", "relative_intensity": null, "raman_active": true, "kinetic_energy": "F 99%"}, {"frequency_cm-1": 156, "symmetry": "Au (∥ b)", "relative_intensity": 0, "raman_active": false, "kinetic_energy": "F 98%"}, {"frequency_cm-1": 156, "symmetry": "Bu (⊥ b)", "relative_intensity": 0, "raman_active": false, "kinetic_energy": "F 98%"}, {"frequency_cm-1": 157, "symmetry": "Ag", "relative_intensity": null, "raman_active": true, "kinetic_energy": "F 98%"}, {"frequency_cm-1": 202, "symmetry": "Bu (⊥ b)", "relative_intensity": 8, "raman_active": false, "kinetic_energy": "F 68%, O 26%"}, {"frequency_cm-1": 203, "symmetry": "Ag", "relative_intensity": null, "raman_active": true, "kinetic_energy": "F 69%, O 27%"}, {"frequency_cm-1": 207, "symmetry": "Bg", "relative_intensity": null, "raman_active": true, "kinetic_energy": "F 70%, O 26%"}, {"frequency_cm-1": 207, "symmetry": "Ag", "relative_intensity": null, "raman_active": true, "kinetic_energy": "F 65%, O 29%"}, {"frequency_cm-1": 208, "symmetry": "Au (∥ b)", "relative_intensity": 0, "raman_active": false, "kinetic_energy": "F 71%, O 27%"}, {"frequency_cm-1": 209, "symmetry": "Bu (⊥ b)", "relative_intensity": 0, "raman_active": false, "kinetic_energy": "F 68%, O 29%"}, {"frequency_cm-1": 211, "symmetry": "Au (∥ b)", "relative_intensity": 8, "raman_active": false, "kinetic_energy": "F 67%, O 28%"}, {"frequency_cm-1": 212, "symmetry": "Bg", "relative_intensity": null, "raman_active": true, "kinetic_energy": "F 69%, O 28%"}, {"frequency_cm-1": 304, "symmetry": "Bu (⊥ b)", "relative_intensity": 14, "raman_active": false, "kinetic_energy": "F 71%, Re 26%"}, {"frequency_cm-1": 309, "symmetry": "Bg", "relative_intensity": null, "raman_active": true, "kinetic_energy": "F 73%, Re 24%"}, {"frequency_cm-1": 310, "symmetry": "Ag", "relative_intensity": null, "raman_active": true, "kinetic_energy": "F 72%, Re 24%"}, {"frequency_cm-1": 316, "symmetry": "Au (∥ b)", "relative_intensity": 0, "raman_active": false, "kinetic_energy": "F 74%, Re 23%"}, {"frequency_cm-1": 338, "symmetry": "Au (∥ b)", "relative_intensity": 11, "raman_active": false, "kinetic_energy": "F 78%"}, {"frequency_cm-1": 338, "symmetry": "Bu (⊥ b)", "relative_intensity": 18, "raman_active": false, "kinetic_energy": "F 77%, Re 20%"}, {"frequency_cm-1": 339, "symmetry": "Ag", "relative_intensity": null, "raman_active": true, "kinetic_energy": "F 79%, Re 19%"}, {"frequency_cm-1": 340, "symmetry": "Bg", "relative_intensity": null, "raman_active": true, "kinetic_energy": "F 73%, O 21%"}, {"frequency_cm-1": 343, "symmetry": "Ag", "relative_intensity": null, "raman_active": true, "kinetic_energy": "F 72%, Re 17%"}, {"frequency_cm-1": 343, "symmetry": "Au (∥ b)", "relative_intensity": 12, "raman_active": false, "kinetic_energy": "F 73%, Re 17%"}, {"frequency_cm-1": 345, "symmetry": "Bu (⊥ b)", "relative_intensity": 4, "raman_active": false, "kinetic_energy": "F 79%"}, {"frequency_cm-1": 346, "symmetry": "Bg", "relative_intensity": null, "raman_active": true, "kinetic_energy": "F 76%, O 15%"}, {"frequency_cm-1": 348, "symmetry": "Au (∥ b)", "relative_intensity": 3, "raman_active": false, "kinetic_energy": "F 53%, O 44%"}, {"frequency_cm-1": 348, "symmetry": "Ag", "relative_intensity": null, "raman_active": true, "kinetic_energy": "F 57%, O 38%"}, {"frequency_cm-1": 350, "symmetry": "Bg", "relative_intensity": null, "raman_active": true, "kinetic_energy": "F 51%, O 33%, Re 17%"}, {"frequency_cm-1": 351, "symmetry": "Bu (⊥ b)", "relative_intensity": 4, "raman_active": false, "kinetic_energy": "F 49%, O 48%"}, {"frequency_cm-1": 354, "symmetry": "Ag", "relative_intensity": null, "raman_active": true, "kinetic_energy": "O 46%, F 46%"}, {"frequency_cm-1": 354, "symmetry": "Au (∥ b)", "relative_intensity": 0, "raman_active": false, "kinetic_energy": "F 47%, O 38%, Re 15%"}, {"frequency_cm-1": 355, "symmetry": "Bu (⊥ b)", "relative_intensity": 1, "raman_active": false, "kinetic_energy": "F 49%, O 39%"}, {"frequency_cm-1": 358, "symmetry": "Bg", "relative_intensity": null, "raman_active": true, "kinetic_energy": "F 52%, O 33%, Re 15%"}, {"frequency_cm-1": 434, "symmetry": "Au (∥ b)", "relative_intensity": 0, "raman_active": false, "kinetic_energy": "F 100%", "motion": "stretches Re–F"}, {"frequency_cm-1": 436, "symmetry": "Ag", "relative_intensity": null, "raman_active": true, "kinetic_energy": "F 100%", "motion": "stretches Re–F"}, {"frequency_cm-1": 443, "symmetry": "Bg", "relative_intensity": null, "raman_active": true, "kinetic_energy": "F 100%", "motion": "stretches Re–F"}, {"frequency_cm-1": 444, "symmetry": "Au (∥ b)", "relative_intensity": 0, "raman_active": false, "kinetic_energy": "F 100%"}, {"frequency_cm-1": 445, "symmetry": "Bu (⊥ b)", "relative_intensity": 0, "raman_active": false, "kinetic_energy": "F 100%", "motion": "stretches Re–F"}, {"frequency_cm-1": 448, "symmetry": "Ag", "relative_intensity": null, "raman_active": true, "kinetic_energy": "F 100%"}, {"frequency_cm-1": 450, "symmetry": "Bu (⊥ b)", "relative_intensity": 0, "raman_active": false, "kinetic_energy": "F 100%"}, {"frequency_cm-1": 451, "symmetry": "Bg", "relative_intensity": null, "raman_active": true, "kinetic_energy": "F 100%"}, {"frequency_cm-1": 529, "symmetry": "Au (∥ b)", "relative_intensity": 0, "raman_active": false, "kinetic_energy": "F 100%"}, {"frequency_cm-1": 529, "symmetry": "Bu (⊥ b)", "relative_intensity": 0, "raman_active": false, "kinetic_energy": "F 100%"}, {"frequency_cm-1": 529, "symmetry": "Bg", "relative_intensity": null, "raman_active": true, "kinetic_energy": "F 100%"}, {"frequency_cm-1": 530, "symmetry": "Ag", "relative_intensity": null, "raman_active": true, "kinetic_energy": "F 100%"}, {"frequency_cm-1": 539, "symmetry": "Bu (⊥ b)", "relative_intensity": 12, "raman_active": false, "kinetic_energy": "F 99%", "motion": "stretches Re–F"}, {"frequency_cm-1": 541, "symmetry": "Ag", "relative_intensity": null, "raman_active": true, "kinetic_energy": "F 99%", "motion": "stretches Re–F"}, {"frequency_cm-1": 541, "symmetry": "Au (∥ b)", "relative_intensity": 0, "raman_active": false, "kinetic_energy": "F 99%"}, {"frequency_cm-1": 541, "symmetry": "Bg", "relative_intensity": null, "raman_active": true, "kinetic_energy": "F 99%"}, {"frequency_cm-1": 544, "symmetry": "Ag", "relative_intensity": null, "raman_active": true, "kinetic_energy": "F 96%", "motion": "stretches Re–F"}, {"frequency_cm-1": 546, "symmetry": "Bu (⊥ b)", "relative_intensity": 42, "raman_active": false, "kinetic_energy": "F 96%", "motion": "stretches Re–F"}, {"frequency_cm-1": 549, "symmetry": "Au (∥ b)", "relative_intensity": 0, "raman_active": false, "kinetic_energy": "F 96%", "motion": "stretches Re–F"}, {"frequency_cm-1": 553, "symmetry": "Bg", "relative_intensity": null, "raman_active": true, "kinetic_energy": "F 94%", "motion": "stretches Re–F"}, {"frequency_cm-1": 588, "symmetry": "Au (∥ b)", "relative_intensity": 96, "raman_active": false, "kinetic_energy": "F 88%", "motion": "stretches Re–F"}, {"frequency_cm-1": 589, "symmetry": "Ag", "relative_intensity": null, "raman_active": true, "kinetic_energy": "F 88%", "motion": "stretches Re–F"}, {"frequency_cm-1": 591, "symmetry": "Bu (⊥ b)", "relative_intensity": 100, "raman_active": false, "kinetic_energy": "F 88%", "motion": "stretches Re–F"}, {"frequency_cm-1": 601, "symmetry": "Bu (⊥ b)", "relative_intensity": 2, "raman_active": false, "kinetic_energy": "F 87%", "motion": "stretches Re–F"}, {"frequency_cm-1": 601, "symmetry": "Au (∥ b)", "relative_intensity": 3, "raman_active": false, "kinetic_energy": "F 87%", "motion": "stretches Re–F"}, {"frequency_cm-1": 603, "symmetry": "Bg", "relative_intensity": null, "raman_active": true, "kinetic_energy": "F 87%", "motion": "stretches Re–F"}, {"frequency_cm-1": 605, "symmetry": "Ag", "relative_intensity": null, "raman_active": true, "kinetic_energy": "F 87%", "motion": "stretches Re–F"}, {"frequency_cm-1": 616, "symmetry": "Bg", "relative_intensity": null, "raman_active": true, "kinetic_energy": "F 89%", "motion": "stretches Re–F"}, {"frequency_cm-1": 656, "symmetry": "Ag", "relative_intensity": null, "raman_active": true, "kinetic_energy": "F 96%", "motion": "stretches Re–F"}, {"frequency_cm-1": 656, "symmetry": "Au (∥ b)", "relative_intensity": 0, "raman_active": false, "kinetic_energy": "F 96%", "motion": "stretches Re–F"}, {"frequency_cm-1": 656, "symmetry": "Bu (⊥ b)", "relative_intensity": 18, "raman_active": false, "kinetic_energy": "F 97%", "motion": "stretches Re–F"}, {"frequency_cm-1": 665, "symmetry": "Bg", "relative_intensity": null, "raman_active": true, "kinetic_energy": "F 95%", "motion": "stretches Re–F"}, {"frequency_cm-1": 1037, "symmetry": "Ag", "relative_intensity": null, "raman_active": true, "kinetic_energy": "O 92%", "motion": "stretches Re–O"}, {"frequency_cm-1": 1037, "symmetry": "Bu (⊥ b)", "relative_intensity": 53, "raman_active": false, "kinetic_energy": "O 92%", "motion": "stretches Re–O"}, {"frequency_cm-1": 1039, "symmetry": "Au (∥ b)", "relative_intensity": 0, "raman_active": false, "kinetic_energy": "O 92%", "motion": "stretches Re–O"}, {"frequency_cm-1": 1045, "symmetry": "Bg", "relative_intensity": null, "raman_active": true, "kinetic_energy": "O 92%", "motion": "stretches Re–O"}]}, "ground_state": {"method": "r²SCAN", "program": "dft", "energy_above_hull_meV_per_atom": 0, "magnetic_order": "none"}, "notes_on_the_results": {"notes": ["The second strongest line, at 588 cm⁻¹, is 96% as strong as the strongest, so a small error could make them change places.", "The Born charges, as means over directions and each element's atoms, are 1.43 for Cs, 4.85 for Re, −0.91 for O and −0.89 for F. A line's dipole needn't follow from the mean Born charges, since their principal values run from −1.71 to −0.49 for O and from −2.13 to −0.32 for F.", "The lowest vibration at Γ, at 21 cm⁻¹, is too near zero to tell whether the crystal would distort.", "The remaining notes are on the crystal's structure and ground state.", "The crystal's relaxation moved far from the starting structure.", "The ground state's band edges weren't searched for again with spin–orbit coupling, so its gap with that may be too wide."]}, "run_times": {"this_property": ["r²SCAN DFPT Γ-point phonons, permittivity and Born charges with their ground state (36 atoms, 18 k-points, further k-points of its own for the field's response): 2.6 min on 16 vCPUs (Intel Xeon)."]}}